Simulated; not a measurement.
{"formula": "Pb4LuSb3O13", "space_group": "R3m", "property": "relaxed structure and formation energy", "method": {"name": "r²SCAN", "program": "dft", "known_error": "On oxides and halides in our tests, it missed measured formation enthalpies by 0.07 eV per atom and volumes by 1% on average. Its competing phases and elements may have used any of our builds. Put on one zero, their energies agreed within 0.13 meV per atom in nine of ten, but about one magnetic run in fifty ended in another state."}, "notes": ["A learned potential took the relaxation's first steps, and DFT finished it. No distortion of lower symmetry was looked for, except any that an order of spins or orbitals brings, so the crystal may be unstable against one.", "The values with spin–orbit coupling rest on a further run, with no atom moved. All the others leave it out. In our tests on four compounds of Pb, formation energies lay 0.12 eV per atom below measured enthalpies on average without the coupling, and 0.03 below with it.", "The hull is built from a list of measured and predicted phases of these elements, in the same method. Most of those were relaxed by a learned potential and then loosely by DFT, which in a few left the potential's cell as it was.", "Without spin–orbit coupling, which lowers free atoms of Tl, Pb, Bi and Po, the cohesive energy is too high.", "A label such as Pb1 counts that element's sites, in the structure's order.", "The formation energy is relative to fcc Pb, hcp Lu (ferromagnetic in r²SCAN, unlike the real metal; the moments lower that metal by about 25 meV per Lu atom), rhombohedral Sb and O₂ molecules.", "Our list of phases has no other structure of this formula, so none was compared.", "The gap in r²SCAN is typically 20 to 30% too narrow, by our tests.", "With spin–orbit coupling a gap in r²SCAN is usually too narrow, so it needn't be nearer the real one than the gap without."], "structure": {"cell": {"a": 7.536, "c": 18.54}, "sites": [["Pb", "3a", 0, 0, 0], ["Pb", "9b", 0.166, 0.834, 0.8306], ["Lu", "3a", 0, 0, 0.4973], ["Sb", "9b", 0.1672, 0.8328, 0.3305], ["O", "3a", 0, 0, 0.8768], ["O", "9b", 0.1308, 0.8692, 0.6807], ["O", "9b", 0.1444, 0.8556, 0.4348], ["O", "9b", 0.1921, 0.8079, 0.2272], ["O", "9b", 0.2019, 0.7981, 0.9797]], "relaxed_in": "r²SCAN", "before_relaxation": {"source": "a guess, made by putting other elements into another crystal's structure, and relaxing or resizing it with learned potentials", "space_group": "R3m", "cell": {"a": 7.543, "c": 18.504}, "sites": [["Pb", "3a", 0, 0, 0], ["Pb", "9b", 0.1666, 0.8334, 0.8303], ["Lu", "3a", 0, 0, 0.4972], ["Sb", "9b", 0.1671, 0.8329, 0.3303], ["O", "3a", 0, 0, 0.8764], ["O", "9b", 0.1314, 0.8686, 0.6808], ["O", "9b", 0.1441, 0.8559, 0.4349], ["O", "9b", 0.1922, 0.8078, 0.2267], ["O", "9b", 0.2017, 0.7983, 0.979]]}}, "values": {"formation_energy_eV_per_atom": -1.811, "energy_above_hull_meV_per_atom": 0, "cohesive_energy_eV_per_atom": 4.68, "band_gap_eV": 1.8, "gap_is_direct": false, "least_direct_gap_eV": 2.36, "density_g_per_cm3": 8.62, "volume_Å3_per_atom": 14.47, "magnetic_order": "none", "formation_energy_with_spin_orbit_eV_per_atom": -1.744, "band_gap_with_spin_orbit_eV": 1.63, "least_direct_gap_with_spin_orbit_eV": 2.03, "dimensions_of_bonding": 3, "is_polar": true, "nearest_neighbours_Å": {"Sb–O": 1.94, "Lu–O": 2.18, "Pb–O": 2.28}, "neighbours": {"Pb1": "7 O (1 at 2.28 and 6 at 2.66 Å)", "Pb2": "7 O at 2.33 to 2.82 Å", "Lu": "6 O (3 at 2.18 and 3 at 2.21 Å) [LuO₆ octahedron, angles 86 to 95°]", "Sb": "6 O at 1.94 to 2.02 Å [SbO₆ octahedron, angles 85 to 95°]", "O1": "4 Pb (1 at 2.28 and 3 at 2.33 Å)", "O2 and O5": "2 Sb at 2.00 to 2.02 Å (139° apart) and 2 Pb at 2.66 to 2.82 Å", "O3 and O4": "1 Sb at 1.94 to 1.96 Å, 1 Lu at 2.18 to 2.21 Å and 2 Pb at 2.60 to 2.64 Å"}, "shortest_distances_of_other_pairs_Å": {"Pb–Pb": 3.74, "Sb–Sb": 3.76, "Pb–Lu": 3.77, "Pb–Sb": 3.77, "Lu–Sb": 3.77}, "lowest_mixture_of_other_formulas": [{"formula": "Pb14Sb10O39", "space_group": "Amm2", "share_of_atoms": 0.75, "formation_energy_eV_per_atom": -1.483, "structure_is_by_analogy": true}, {"formula": "Lu3SbO7", "space_group": "C222_1", "share_of_atoms": 0.131, "formation_energy_eV_per_atom": -3.2, "structure_is_from": "the Materials Project"}, {"formula": "Pb2LuSbO6", "space_group": "C2/c", "share_of_atoms": 0.119, "formation_energy_eV_per_atom": -2.063, "structure_is_by_analogy": true}], "energy_above_that_mixture_meV_per_atom": -34}, "notes_on_the_results": {"notes": ["Through its 7 O, Pb1 shares edges with 3 Pb and 6 Sb, and corners with 3 Pb. Through its 7 O, Pb2 shares edges with 3 Pb, 2 Lu and 4 Sb, and corners with 3 Pb. Through its 6 O, Lu shares edges with 6 Pb, and corners with 6 Sb. Through its 6 O, Sb shares edges with 6 Pb, and corners with 2 Lu and 4 Sb (Sb–O–Sb 139°).", "The relaxed crystal is itself among the listed phases, one built by analogy with a form of Pb₄ScSb₃O₁₃.", "No moments survive from a start with parallel spins.", "The band gap is indirect, from the zone-boundary point k = (0, 0.5, 1) to Γ. The least direct gap lies at a point near k = (0.05, 0.03, 0.01). Here k is in the reciprocal axes of the conventional cell."]}, "run_times": {"relaxation_and_ground_state": ["The learned potential PET-MAD, first guess at the structure, which DFT may not use (21 atoms): 13 s on 4 vCPUs (AMD EPYC).", "r²SCAN single point, 3 runs (21 atoms): from 14 s (3×3×3 k-mesh) to 34 s (5×5×5 k-mesh) on 4 vCPUs (Intel Xeon), summing to 71 s.", "r²SCAN relaxation (21 atoms, 3×3×3 k-mesh, 5 steps): 22 s on 4 vCPUs (Intel Xeon).", "r²SCAN single point with band energies (21 atoms, 3×3×3 k-mesh, bands at 33 k-points): 16 s on 16 vCPUs (Intel Xeon).", "r²SCAN single point with band energies, 4 runs (21 atoms, 3×3×3 k-mesh): from 26 s (bands at 8 k-points) to 35 s (bands at 15 k-points) on 4 vCPUs (Intel Xeon), summing to 2.1 min.", "r²SCAN+SOC single point with band energies, 2 runs (21 atoms, 3×3×3 k-mesh): 14 s (bands at 10 k-points) and 24 s (with a search for the band edges over many further k-points) on 16 vCPUs.", "Together these used 30 vCPU-minutes."]}}